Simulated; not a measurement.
{"formula": "Hf6PtBi", "space_group": "Pm-3", "property": "relaxed structure and formation energy", "method": {"name": "r²SCAN", "program": "our DFT code", "known_error": "On alloys and other crystals with few anions or none in our tests, it missed measured formation enthalpies by 0.05 eV per atom and volumes by 1.5% on average. Its competing phases and elements may have used any of our builds. Put on one zero, their energies agreed within 0.13 meV per atom in nine of ten, but about one magnetic run in fifty ended in another state."}, "notes": ["A learned potential took the relaxation's first steps, and DFT finished it. No distortion of lower symmetry was looked for, except any that an order of spins or orbitals brings, so the crystal may be unstable against one.", "The values with spin–orbit coupling rest on a further run, with no atom moved. All the others leave it out. In our tests on six compounds, our DFT code and VASP differed by 0.01 eV per atom on average in the coupling's effect on the formation energy.", "The hull is built from a list of measured and predicted phases of these elements, in the same method. Most of those were relaxed by a learned potential and then loosely by DFT, which in a few left the potential's cell as it was.", "In our tests the cohesive energies of 22 transition metals missed by 0.4 eV per atom on average, and a compound carries its elements' errors in proportion.", "Without spin–orbit coupling, which lowers free atoms of Tl, Pb, Bi and Po, the cohesive energy is too high.", "The states at the Fermi level are averaged over about 0.1 eV.", "The formation energy is relative to hcp Hf, fcc Pt and rhombohedral Bi.", "Our list of phases has no other structure of this formula, so none was compared."], "values": {"formation_energy_eV_per_atom": -0.318, "energy_above_hull_meV_per_atom": 91, "cohesive_energy_eV_per_atom": 6.08, "band_gap_eV": 0.0, "states_at_fermi_level_per_eV_per_atom": 0.63, "unenhanced_sommerfeld_coefficient_mJ_per_K2_per_mol_of_atoms": 1.49, "density_g_per_cm3": 14.7, "volume_Å3_per_atom": 20.82, "magnetic_order": "none", "formation_energy_with_spin_orbit_eV_per_atom": -0.305, "band_gap_with_spin_orbit_eV": 0.0, "states_at_fermi_level_with_spin_orbit_per_eV_per_atom": 0.65, "dimensions_of_bonding": 3, "is_polar": false, "nearest_neighbours_Å": {"Hf–Hf": 2.66, "Hf–Pt": 3.06, "Hf–Bi": 3.1}, "neighbours": {"Hf": "10 Hf (1 at 2.66, 1 at 2.84 and 8 at 3.37 Å), 2 Pt at 3.06 Å and 2 Bi at 3.10 Å", "Pt": "12 Hf at 3.06 Å [distorted icosahedron]", "Bi": "12 Hf at 3.10 Å [icosahedron]"}, "lowest_mixture_of_other_formulas": [{"formula": "Hf6PtBi2", "space_group": "P-62m", "share_of_atoms": 0.562, "formation_energy_eV_per_atom": -0.445, "structure_is_by_analogy": true}, {"formula": "Hf", "share_of_atoms": 0.25}, {"formula": "Hf2Pt", "space_group": "Fd-3m", "share_of_atoms": 0.188, "formation_energy_eV_per_atom": -0.846, "structure_is_by_analogy": true}], "energy_above_that_mixture_meV_per_atom": 91}, "structure": {"cell": {"a": 5.502}, "sites": [["Hf", "6f", 0.2419, 0, 0.5], ["Pt", "1a", 0, 0, 0], ["Bi", "1b", 0.5, 0.5, 0.5]], "relaxed_in": "r²SCAN", "before_relaxation": {"source": "a calculated one from the Alexandria database", "space_group": "Pm-3", "cell": {"a": 5.523}, "sites": [["Hf", "6f", 0.2423, 0, 0.5], ["Pt", "1a", 0, 0, 0], ["Bi", "1b", 0.5, 0.5, 0.5]]}}, "notes_on_the_results": {"notes": ["No lower state came from starting with parallel spins."]}, "run_times": {"relaxation_and_ground_state": ["The learned potential PET-MAD, first guess at the structure, which DFT may not use (8 atoms): 10 s on 4 vCPUs (AMD EPYC).", "Our DFT code, r²SCAN single point, 5 runs (8 atoms): from 11 s (250 k-points, light settings) to 23 s (9×9×9 k-mesh) on 4 vCPUs (Intel Xeon), summing to 80 s.", "Our DFT code, r²SCAN relaxation (8 atoms, 250 k-points, 5 steps): 23 s on 4 vCPUs (Intel Xeon).", "Our DFT code, r²SCAN single point with band energies (8 atoms, 250 k-points, bands at 98 k-points): 34 s on 4 vCPUs (Intel Xeon).", "Our DFT code, r²SCAN single point with density of states (8 atoms, 108 k-points, 864-point k-mesh for the density of states): 22 s on 4 vCPUs (Intel Xeon).", "Our DFT code, r²SCAN+SOC single point with density of states (8 atoms, 108 k-points, 864-point k-mesh for the density of states): 29 s on 16 vCPUs (Intel Xeon).", "Together these used 19 vCPU-minutes."]}}